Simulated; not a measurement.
{"material": "amorphous SiO₂/largely crystalline HfO₂ with an oxide layer of 50% B and 50% P", "family": "dipole layers between amorphous silica and largely crystalline hafnia", "design": {"dopant": "P", "codopant": "B", "share": 50}, "added_cations_1e14_per_cm2": {"B": 3.63, "P": 3.63}, "method": "Learned potentials made this structure. NEP89 quenched the two films, and PET-MAD relaxed them, and then, with every mass set to 25 u, melted the middle of the stack at 5000 K, held it at 3200 K for 4.5 ps, cooled it to 1400 K in 9 ps and then to 100 K, and relaxed it. r²SCAN at 500 eV (PAW, Γ point, dipole correction) then relaxed it for up to 12 steps, towards 0.12 eV/Å. Atoms tagged 0 stayed where the potentials put them, and those tagged 2 moved as one body. The undoped stacks' and crystalline oxides' values were calculated beforehand in the DFT code, with the same PAW files. A threshold shift is the vacuum step of a blank, which is the same stack with a layer of HfO₂, less this stack's. In trials with P alone, no chain of bonds joined the silica to the hafnia in 3 of 16 cells. The shift of such a cell is that of two separate faces with the oxide between them, and not of a bonded gate stack.", "check_against_measurements": "This method missed its check: for six elements, differences between mean shifts were 0.32 V off, where 0.25 was allowed and predicting no change gives 0.44. That supports a large change's direction, and not its size. The other quantities are unchecked. No measured shift was compared for B. No measured shift was compared for P.", "limits": "There is no silicon channel, gate metal or fixed charge, and the layer was put at the interface by hand. The potentials have no explicit long-range electrostatics. PET-MAD's energies favour large dipoles more than r²SCAN's do, so it probably exaggerates differences between layers. The slab's free faces can set its gap. The melt's height is fixed by an assumed volume for each oxide, which the added thickness mostly repeats.", "note": "This is one small glass. Its step scatters from glass to glass by 0.6 to 1.2 V, depending on the layer, so only the mean of many is a prediction. A state's shares are as the DFT code divides it among the atoms, and another division would give other shares.", "zero_of_the_shifts": "The blank only adds HfO₂ to HfO₂, which should shift nothing, yet its vacuum step lies 0.26 ± 0.05 V from that of the stack with no layer, for an unknown cause. So the zero of these shifts is unsure by about that much, and those from the blank were mostly more negative than the measured ones.", "threshold_shift_of_all_cells_V": {"mean": -0.343, "standard_error": 0.113, "cells": 126, "mean_from_the_stack_with_no_layer": -0.078}, "r2SCAN": {"vacuum_step_hafnia_less_silica_eV": -5.016, "slab_gap_eV": 0.834, "highest_filled_state_shares": {"Si": 0.05, "O": 0.95, "Hf": 0.0, "P": 0.0, "B": 0.0}, "lowest_empty_state_shares": {"Si": 0.0, "O": 0.38, "Hf": 0.61, "P": 0.0, "B": 0.0}, "threshold_shift_V": 2.614, "largest_force_left_eV_per_angstrom": 0.088, "dopants": {"B": {"effective_coordination_number": 2.67, "oxygen_bond_angstrom": 1.341, "share_of_its_oxygens_on_Si": 0.18, "share_of_its_oxygens_on_Hf": 0.64}, "P": {"effective_coordination_number": 3.83, "oxygen_bond_angstrom": 1.537, "share_of_its_oxygens_on_Si": 0.25, "share_of_its_oxygens_on_Hf": 0.5}}, "Si_O_Si_bridges": 45, "oxygens_on_one_Si": 7, "O_O_bonds": 0}, "structure_from_the_learned_potentials": {"cell_angstrom": [10.5, 10.5, 29.0], "elements": "Si O O O O O Si Si Si O O Si O O O O Si O Si O O Si Si O O O Si O O Si O O Si Si O Si O Si O O Si Si Si O O O O O Si O O O O O O O O O Si O O O Si O Si O Si O O O Si O Hf Hf Hf O O O O O O O O O O O O Hf Hf Hf O O Hf Hf Hf O Hf Hf O Hf Hf O O O O O Hf O O O Hf Hf O Hf O O O Hf O Hf O O O O O O O O Hf O O O O O O Hf Hf Hf O Hf O O O O O O O O P O O O B O O O O O P O O B B P P O O B", "tags": "111000101110100101011000000101000111100011001001010100101011011010010101222211222112211111121122212121211122111121112212211112222212212122211122111111111111111111111111", "positions_angstrom": [[9.858, 5.712, 10.975], [9.096, 5.251, 9.646], [4.156, 10.372, 9.616], [1.648, 9.165, 5.432], [3.771, 7.743, 5.055], [7.476, 1.032, 5.696], [1.684, 2.539, 12.926], [8.667, 5.42, 8.109], [5.173, 5.548, 11.087], [0.979, 1.179, 12.379], [5.63, 2.801, 13.584], [5.131, 8.196, 5.842], [10.018, 9.489, 12.206], [7.151, 5.95, 7.989], [3.136, 3.356, 6.998], [5.987, 6.901, 10.758], [9.757, 3.975, 6.086], [7.032, 3.164, 11.376], [4.71, 3.02, 6.97], [5.646, 4.518, 9.97], [2.039, 4.274, 9.185], [0.182, 9.459, 6.049], [2.316, 7.725, 5.751], [6.136, 0.165, 7.718], [9.752, 8.157, 5.711], [8.655, 4.036, 7.275], [6.038, 0.501, 6.158], [2.045, 9.583, 11.137], [9.465, 2.635, 5.281], [2.143, 4.81, 10.714], [4.958, 1.707, 6.032], [1.26, 6.576, 5.332], [10.224, 6.617, 5.896], [3.517, 9.195, 10.554], [1.751, 3.617, 11.732], [5.772, 2.864, 10.137], [9.908, 5.53, 14.18], [5.891, 5.716, 7.0], [1.317, 1.88, 8.299], [0.708, 3.971, 6.803], [5.765, 0.073, 9.273], [6.615, 3.833, 12.756], [0.189, 0.71, 8.458], [9.818, 6.382, 7.468], [7.345, 8.702, 12.279], [0.458, 9.828, 7.624], [9.933, 0.17, 5.333], [6.399, 1.343, 9.998], [9.016, 1.282, 6.049], [9.55, 4.552, 12.077], [6.062, 6.858, 5.826], [0.008, 0.371, 10.021], [9.345, 1.273, 7.67], [4.539, 5.926, 7.892], [3.413, 7.835, 9.638], [2.402, 7.455, 7.361], [9.238, 7.084, 11.539], [9.585, 5.311, 5.158], [0.663, 10.398, 11.437], [3.533, 5.529, 11.096], [4.741, 8.423, 7.412], [4.599, 8.781, 11.694], [8.901, 8.347, 12.465], [5.104, 2.772, 8.514], [6.119, 8.442, 11.219], [5.697, 9.625, 5.335], [1.774, 3.389, 7.869], [0.944, 5.91, 10.817], [5.662, 4.224, 6.4], [5.699, 5.161, 12.58], [3.788, 7.325, 8.168], [6.512, 9.268, 9.889], [4.4, 4.52, 23.506], [7.9, 9.772, 23.524], [6.149, 1.855, 22.409], [7.9, 0.74, 22.131], [2.335, 7.118, 20.27], [1.168, 10.021, 18.303], [6.151, 8.478, 23.893], [4.401, 3.267, 21.921], [7.903, 8.521, 21.938], [3.92, 8.534, 15.662], [5.989, 9.917, 19.661], [6.147, 5.667, 23.938], [6.146, 0.421, 23.945], [2.704, 3.661, 16.414], [6.277, 2.127, 20.097], [0.572, 3.099, 16.197], [4.44, 8.64, 19.809], [6.103, 6.172, 18.551], [6.145, 7.411, 20.279], [4.4, 0.739, 22.124], [9.621, 6.098, 18.393], [0.766, 3.464, 19.715], [4.399, 9.774, 23.52], [0.899, 0.741, 22.124], [0.899, 4.521, 23.511], [7.98, 3.458, 19.921], [4.402, 8.519, 21.937], [6.324, 0.911, 18.13], [7.898, 4.519, 23.509], [4.114, 6.61, 19.031], [2.65, 0.424, 23.942], [8.386, 2.272, 18.164], [9.675, 9.835, 19.874], [5.553, 7.939, 17.544], [2.651, 7.11, 22.418], [9.646, 3.228, 23.884], [9.68, 2.248, 20.314], [4.958, 0.511, 12.767], [4.505, 3.334, 19.781], [0.832, 8.689, 19.825], [9.653, 8.48, 23.894], [7.881, 8.824, 19.741], [6.104, 4.662, 19.938], [4.729, 4.494, 17.66], [7.9, 5.995, 22.125], [9.649, 1.858, 22.413], [5.603, 10.287, 16.643], [9.651, 7.111, 22.419], [2.651, 5.668, 23.939], [2.736, 9.814, 20.271], [2.66, 2.226, 20.29], [9.772, 7.314, 20.197], [8.982, 3.554, 16.031], [2.651, 3.228, 23.876], [0.895, 3.268, 21.927], [9.651, 0.423, 23.945], [2.65, 1.857, 22.407], [7.899, 3.268, 21.924], [7.878, 4.285, 13.727], [9.649, 5.668, 23.939], [0.901, 5.992, 22.125], [9.964, 9.202, 16.651], [0.9, 8.518, 21.937], [9.888, 0.347, 17.817], [0.9, 9.774, 23.52], [6.15, 7.11, 22.417], [6.148, 3.226, 23.878], [2.656, 0.738, 18.836], [4.375, 1.807, 18.402], [7.875, 7.17, 18.532], [4.401, 5.993, 22.12], [2.65, 8.48, 23.891], [2.742, 4.747, 19.719], [7.671, 4.578, 17.904], [1.095, 2.064, 18.279], [0.945, 3.093, 14.262], [9.638, 6.801, 15.019], [3.771, 9.526, 18.027], [0.576, 7.511, 17.934], [0.508, 7.385, 15.52], [9.076, 4.74, 13.317], [8.971, 7.828, 14.081], [8.911, 6.448, 16.297], [4.496, 2.593, 11.296], [6.595, 2.58, 16.643], [9.534, 4.749, 19.95], [7.889, 3.27, 17.006], [10.341, 1.331, 16.2], [7.94, 10.214, 18.157], [3.021, 6.086, 19.642], [3.732, 4.102, 16.958], [4.697, 9.026, 16.786], [4.615, 1.922, 12.719], [3.226, 2.251, 13.399], [0.352, 4.5, 17.859], [0.23, 8.132, 16.711]]}, "structure_after_r2SCAN": {"cell_angstrom": [10.5, 10.5, 29.0], "elements": "Si O O O O O Si Si Si O O Si O O O O Si O Si O O Si Si O O O Si O O Si O O Si Si O Si O Si O O Si Si Si O O O O O Si O O O O O O O O O Si O O O Si O Si O Si O O O Si O Hf Hf Hf O O O O O O O O O O O O Hf Hf Hf O O Hf Hf Hf O Hf Hf O Hf Hf O O O O O Hf O O O Hf Hf O Hf O O O Hf O Hf O O O O O O O O Hf O O O O O O Hf Hf Hf O Hf O O O O O O O O P O O O B O O O O O P O O B B P P O O B", "tags": "111000101110100101011000000101000111100011001001010100101011011010010101222211222112211111121122212121211122111121112212211112222212212122211122111111111111111111111111", "positions_angstrom": [[9.856, 5.662, 10.951], [9.105, 5.206, 9.635], [4.161, 10.362, 9.621], [1.648, 9.165, 5.432], [3.771, 7.743, 5.055], [7.476, 1.032, 5.696], [1.728, 2.472, 12.83], [8.667, 5.42, 8.109], [5.15, 5.559, 11.086], [0.986, 1.122, 12.354], [5.606, 2.829, 13.609], [5.131, 8.196, 5.842], [10.036, 9.43, 12.193], [7.151, 5.95, 7.989], [3.136, 3.356, 6.998], [5.987, 6.898, 10.773], [9.757, 3.975, 6.086], [7.012, 3.162, 11.387], [4.71, 3.02, 6.97], [5.605, 4.503, 10.0], [2.035, 4.298, 9.175], [0.182, 9.459, 6.049], [2.316, 7.725, 5.751], [6.136, 0.165, 7.718], [9.752, 8.157, 5.711], [8.655, 4.036, 7.275], [6.038, 0.501, 6.158], [2.052, 9.548, 11.131], [9.465, 2.635, 5.281], [2.149, 4.81, 10.695], [4.958, 1.707, 6.032], [1.26, 6.576, 5.332], [10.224, 6.617, 5.896], [3.526, 9.176, 10.541], [1.796, 3.569, 11.679], [5.757, 2.847, 10.119], [9.95, 5.435, 14.112], [5.891, 5.716, 7.0], [1.317, 1.88, 8.299], [0.708, 3.971, 6.803], [5.769, 0.069, 9.263], [6.579, 3.843, 12.744], [0.189, 0.71, 8.458], [9.818, 6.382, 7.468], [7.345, 8.684, 12.283], [0.458, 9.828, 7.624], [9.933, 0.17, 5.333], [6.397, 1.332, 10.01], [9.016, 1.282, 6.049], [9.531, 4.471, 12.025], [6.062, 6.858, 5.826], [0.004, 0.343, 10.018], [9.345, 1.273, 7.67], [4.539, 5.926, 7.892], [3.429, 7.811, 9.652], [2.402, 7.455, 7.361], [9.209, 7.019, 11.532], [9.585, 5.311, 5.158], [0.667, 10.346, 11.404], [3.515, 5.544, 11.123], [4.741, 8.423, 7.412], [4.604, 8.797, 11.702], [8.896, 8.312, 12.408], [5.104, 2.772, 8.514], [6.114, 8.441, 11.211], [5.697, 9.625, 5.335], [1.774, 3.389, 7.869], [0.94, 5.886, 10.87], [5.662, 4.224, 6.4], [5.667, 5.171, 12.592], [3.788, 7.325, 8.168], [6.516, 9.26, 9.888], [4.375, 4.458, 23.32], [7.875, 9.71, 23.338], [6.124, 1.794, 22.224], [7.875, 0.678, 21.946], [2.33, 7.048, 20.096], [1.138, 9.949, 18.14], [6.126, 8.416, 23.708], [4.376, 3.205, 21.735], [7.878, 8.46, 21.753], [3.983, 8.416, 15.458], [5.961, 9.855, 19.493], [6.122, 5.605, 23.753], [6.121, 0.359, 23.76], [2.695, 3.474, 16.305], [6.251, 2.064, 19.93], [0.549, 3.007, 16.018], [4.421, 8.563, 19.583], [6.078, 6.077, 18.368], [6.106, 7.34, 20.106], [4.375, 0.678, 21.938], [9.627, 6.026, 18.223], [0.742, 3.382, 19.524], [4.374, 9.712, 23.335], [0.874, 0.679, 21.939], [0.874, 4.459, 23.326], [7.963, 3.384, 19.734], [4.377, 8.457, 21.752], [6.313, 0.836, 17.927], [7.873, 4.458, 23.324], [4.09, 6.508, 18.84], [2.624, 0.362, 23.756], [8.347, 2.176, 17.993], [9.636, 9.742, 19.685], [5.532, 7.91, 17.456], [2.626, 7.048, 22.233], [9.621, 3.166, 23.699], [9.646, 2.171, 20.143], [5.059, 0.494, 12.875], [4.488, 3.254, 19.59], [0.811, 8.62, 19.64], [9.628, 8.418, 23.709], [7.839, 8.746, 19.543], [6.074, 4.596, 19.778], [4.71, 4.365, 17.516], [7.875, 5.933, 21.94], [9.624, 1.796, 22.228], [5.58, 10.218, 16.47], [9.626, 7.049, 22.234], [2.626, 5.606, 23.753], [2.727, 9.746, 20.08], [2.644, 2.148, 20.11], [9.762, 7.237, 20.038], [8.971, 3.454, 15.894], [2.626, 3.166, 23.691], [0.87, 3.206, 21.742], [9.626, 0.361, 23.76], [2.625, 1.795, 22.222], [7.874, 3.206, 21.738], [7.856, 4.306, 13.707], [9.624, 5.606, 23.754], [0.876, 5.931, 21.939], [9.966, 9.073, 16.521], [0.875, 8.456, 21.752], [9.862, 0.242, 17.601], [0.874, 9.713, 23.334], [6.125, 7.048, 22.232], [6.123, 3.164, 23.693], [2.631, 0.662, 18.642], [4.37, 1.71, 18.237], [7.846, 7.054, 18.394], [4.376, 5.931, 21.935], [2.625, 8.418, 23.706], [2.709, 4.672, 19.563], [7.628, 4.48, 17.729], [1.058, 1.973, 18.121], [0.948, 3.053, 14.152], [9.684, 6.718, 14.904], [3.717, 9.449, 17.811], [0.615, 7.424, 17.807], [0.566, 7.277, 15.404], [9.06, 4.68, 13.247], [8.989, 7.758, 14.034], [8.967, 6.374, 16.205], [4.503, 2.522, 11.317], [6.565, 2.493, 16.47], [9.495, 4.669, 19.782], [7.858, 3.18, 16.833], [10.335, 1.229, 16.013], [7.902, 10.105, 17.956], [2.998, 6.004, 19.463], [3.736, 3.935, 16.794], [4.693, 8.951, 16.6], [4.65, 1.882, 12.741], [3.228, 2.164, 13.399], [0.359, 4.434, 17.724], [0.272, 8.028, 16.57]]}, "run_times": ["melt and quench of 2 cells with the learned potential PET-MAD, 64 runs (168 atoms): 2,124 to 6,098 s each on 4 vCPUs (AMD EPYC, Intel Xeon).", "r²SCAN relaxation, 128 runs (168 atoms): 118 to 1,279 s each on 16 vCPUs (AMD EPYC, Intel Xeon).", "HSE06 single point, 4 runs (168 atoms): 417 to 1,063 s each on 16 vCPUs (AMD EPYC, Intel Xeon)."]}